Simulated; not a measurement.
{"formula": "Sc2MgPt", "space_group": "P4/mmm", "property": "plasma frequency and Fermi velocity", "method": {"name": "r²SCAN", "program": "The DFT code and BoltzTraP2 26.3.1", "known_error": "In our tests on 28 metals, its plasma frequencies missed the measured ones by 13% in the median and were mostly too high, most of all in the magnets Fe and FeSn, at 1.7 and 2.6 times the measured."}, "notes": ["BoltzTraP2 interpolated the bands from 550 irreducible k-points. The sums over the Fermi surface are at 300 K, without spin–orbit coupling. The plasma frequency is Drude's, unscreened. All electrons are taken to have one mean free path λ, which isn't calculated. Correlations that make electrons heavier are left out."], "structure": {"cell": {"a": 3.404, "c": 6.973}, "sites": [["Sc", "2g", 0, 0, 0.2817], ["Mg", "1c", 0.5, 0.5, 0], ["Pt", "1d", 0.5, 0.5, 0.5]], "relaxed_in": "r²SCAN", "starting_structure": "a calculated one from the Alexandria database"}, "values": {"plasma_frequency_eV": 4.3, "rms_fermi_velocity_1e5_m_per_s": 5.14, "resistivity_times_mean_free_path_1e-16_ohm_m2": 14.3, "lowest_plasma_frequency_eV": 3.33, "highest_plasma_frequency_eV": 4.7, "resistivity_times_mean_free_path_along_best_axis_1e-16_ohm_m2": 12.1, "resistivity_times_mean_free_path_along_worst_axis_1e-16_ohm_m2": 22.1}, "ground_state": {"method": "r²SCAN", "program": "dft", "energy_above_hull_meV_per_atom": 79, "magnetic_order": "none"}, "notes_on_the_results": {"notes": ["The plasma frequency is 4.70 eV in the ab plane and 3.33 along c, with a root mean square of 4.30. On their own k-mesh, these sums have 0.54 states per eV and atom at the Fermi level.", "The resistivity times λ is 12.1 × 10⁻¹⁶ Ω m² in the ab plane and 22.1 along c, with a harmonic mean of 14.3."]}, "run_times": {"this_property": ["r²SCAN single point with band energies, 5 runs (4 atoms, 512 k-points): from 9 s (bands at 105 k-points) to 12 s (bands at 550 k-points) on 4 vCPUs (AMD EPYC), summing to 53 s.", "BoltzTraP2, band interpolation and Boltzmann transport, 3 runs (4 atoms, 4 bands): from 6 s (105 irreducible k-points) to 9 s (550 irreducible k-points) on 4 vCPUs (AMD EPYC), summing to 21 s.", "Together these used 4.9 vCPU-minutes."]}}